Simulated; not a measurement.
{"formula": "Ag2SbTeSe2", "space_group": "Cmc2_1", "property": "relaxed structure and formation energy", "method": {"name": "r²SCAN+rVV10", "program": "dft"}, "notes": ["The values with spin–orbit coupling rest on a further run, with no atom moved. All the others leave it out.", "The hull is built from a list of measured and predicted phases of these elements, in the same method. Most of those were relaxed by a learned potential and then loosely by DFT, which in a few left the potential's cell as it was.", "In our tests the cohesive energies of 22 transition metals missed by 0.4 eV per atom on average, and a compound carries its elements' errors in proportion.", "The states at the Fermi level are averaged over about 0.1 eV.", "Our list of phases has no other structure of this formula, so none was compared."], "values": {"formation_energy_eV_per_atom": -0.029, "energy_above_hull_meV_per_atom": 145, "cohesive_energy_eV_per_atom": 2.87, "band_gap_eV": 0.0, "states_at_fermi_level_per_eV_per_atom": 0.45, "unenhanced_sommerfeld_coefficient_mJ_per_K2_per_mol_of_atoms": 1.06, "density_g_per_cm3": 5.79, "volume_Å3_per_atom": 29.76, "magnetic_order": "none", "formation_energy_with_spin_orbit_eV_per_atom": -0.029, "band_gap_with_spin_orbit_eV": 0.0, "states_at_fermi_level_with_spin_orbit_per_eV_per_atom": 0.43, "dimensions_of_bonding": 3, "is_polar": true, "nearest_neighbours_Å": {"Sb–Se": 2.58, "Ag–Se": 2.61, "Ag–Te": 2.77}, "neighbours": {"Ag": "3 Se (1 at 2.61, 1 at 2.62 and 1 at 2.63 Å) and 1 Te at 2.77 Å [AgSe₃Te tetrahedron, angles 102 to 121°]", "Sb": "2 Se at 2.58 Å and 2 Te at 2.80 and 3.23 Å [SbSe₂Te₂, with angles of 101, 104, 113 and 118°]", "Te": "2 Ag at 2.77 Å and 2 Sb at 2.80 and 3.23 Å", "Se": "1 Sb at 2.58 Å and 3 Ag (1 at 2.61, 1 at 2.62 and 1 at 2.63 Å)"}, "lowest_mixture_of_other_formulas": [{"formula": "AgSbSe2", "space_group": "C2/c", "share_of_atoms": 0.667, "formation_energy_eV_per_atom": -0.231, "structure_is_by_analogy": true}, {"formula": "Ag2Te", "space_group": "P2_1/c", "share_of_atoms": 0.25, "formation_energy_eV_per_atom": -0.081, "structure_is_from": "the Materials Project"}, {"formula": "Te", "share_of_atoms": 0.083}], "energy_above_that_mixture_meV_per_atom": 145}, "structure": {"cell": {"a": 12.616, "b": 8.203, "c": 6.902}, "sites": [["Ag", "8b", 0.1807, 0.1491, 0], ["Sb", "4a", 0, 0.3139, 0.4548], ["Te", "4a", 0, 0.2999, 0.8601], ["Se", "8b", 0.17, 0.1523, 0.3784]], "relaxed_in": "r²SCAN+rVV10", "before_relaxation": {"source": "a calculated one from the Alexandria database", "space_group": "Cmc2_1", "cell": {"a": 12.86, "b": 8.216, "c": 7.112}, "sites": [["Ag", "8b", 0.179, 0.1553, 0], ["Sb", "4a", 0, 0.3136, 0.4526], ["Te", "4a", 0, 0.2995, 0.8514], ["Se", "8b", 0.1694, 0.1512, 0.3727]]}}, "notes_on_the_results": {"notes": ["DFT reaches this structure both by itself and after a learned potential has taken the relaxation's first steps. No distortion of lower symmetry was looked for, except any that an order of spins or orbitals brings, so the crystal may be unstable against one.", "Through its 1 Te and 3 Se, Ag shares corners with 7 Ag (Ag–Se/Te–Ag 107 to 117°) and 5 Sb. Through its 2 Te and 2 Se, Sb shares corners with 10 Ag and 2 Sb (Sb–Te–Sb 99°).", "The formation energy is relative to fcc Ag, rhombohedral Sb, trigonal Te and trigonal Se.", "No lower state came from starting with parallel or opposed spins."], "on_the_method": {"known_error": "On compounds with a large volume per atom in our tests, it missed measured formation enthalpies by 0.06 eV per atom and volumes by 1.7% on average. Its competing phases and elements may have used any of our builds. Put on one zero, their energies agreed within 0.13 meV per atom in nine of ten, but about one magnetic run in fifty ended in another state."}}, "run_times": {"relaxation_and_ground_state": ["The learned potential PET-MAD, first guess at the structure, which DFT may not use (12 atoms): 19 s on 4 vCPUs (AMD EPYC).", "r²SCAN+rVV10 single point, 4 runs (12 atoms): from 20 s (96 k-points, light settings) to 45 s (36 k-points, spin-polarised) on 4 vCPUs (AMD EPYC), summing to 2.1 min.", "r²SCAN+rVV10 single point, 10 runs: from 10 s (12 atoms, 180 k-points, light settings) to 82 s (24 atoms, 90 k-points, spin-polarised, light settings) on 16 vCPUs (AMD EPYC), summing to 5.5 min.", "r²SCAN+rVV10 relaxation, 2 runs (12 atoms): 16 s (48 k-points, 7 steps) and 36 s (120 k-points, 10 steps) on 16 vCPUs (AMD EPYC).", "r²SCAN+rVV10 single point with band energies (12 atoms, 144 k-points, bands at 108 k-points): 26 s on 16 vCPUs (AMD EPYC).", "r²SCAN+rVV10 single point with density of states (12 atoms, 64 k-points, 512-point k-mesh for the density of states): 19 s on 16 vCPUs (AMD EPYC).", "r²SCAN+rVV10+SOC single point with density of states (12 atoms, 64 k-points, 512-point k-mesh for the density of states): 73 s on 16 vCPUs (AMD EPYC).", "Together these used 2.4 vCPU-hours."]}}